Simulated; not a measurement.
{"formula": "Sr3Pd7B2", "space_group": "R-3m", "property": "optical response and colour of a metal", "method": {"name": "r²SCAN", "program": "dft", "known_error": "In our tests on 21 metals, its reflectance near 633 nm missed the measured one by 4 percentage points in the median, but by 19 to 28 in copper, TiN and AuAl₂, and in an earlier test by 38 in VN."}, "notes": ["The spectrum is that of independent particles, without local fields or spin–orbit coupling. The free electrons' damping isn't calculated, but taken as 0.1 eV. The transitions between bands are smeared by 0.1 eV, and their lifetimes, which would smooth peaks and dips, are left out.", "A reflectance is a flat surface's at normal incidence, and the colour is that of its mirror reflection in daylight. They and ε are means over polarisations. The film is free-standing and has that mean ε, and the sunlight is AM1.5G. The sphere is far smaller than the wavelength, and a value for a range is a mean over photon energy.", "The lowest plasmon is taken as the first energy at which ε₁ rises through zero with an ε₂ under 2, or under 5 if that zero is sharp. The strongest peak of energy loss can lie far higher. Over 8 eV ε₁ often grazes zero, so the plasmon can be many eV wide, and another zero could have counted. Its energy hasn't been tested against measurement."], "values": {"unscreened_plasma_energy_of_free_electrons_eV": 2.76, "least_unscreened_plasma_energy_over_polarisations_eV": 2.22, "polarisation_of_plasmon_and_onset": "along c", "lowest_plasmon_eV": 21.25, "interband_onset_eV": null, "reflectance_percent": {"450 nm": 48, "550 nm": 50, "633 nm": 52, "650 nm": 52}, "permittivity_at_633_nm": {"ε1": 0.33, "ε2": 15}, "interband_ε2": {"0.5 eV": 55, "0.75 eV": 48, "1 eV": 33, "1.25 eV": 25, "1.5 eV": 19, "2 eV": 15, "3 eV": 9.6, "5 eV": 5.5}, "colour_CIELAB": {"L*": 76, "a*": 0, "b*": 2, "C*": 2}, "sunlight_absorbed_by_an_opaque_piece_percent": 44, "daylight_through_a_10_nm_film_percent": 29, "width_of_hyperbolic_range_eV": 0.0, "absorption_of_a_small_sphere_in_water_um2_per_um3": {"400 to 700 nm": 21, "700 to 1350 nm": 6.3}, "mean_interband_ε2_from_800_to_2500_nm": 35}, "structure": {"cell": {"a": 5.605, "c": 23.296}, "sites": [["Sr", "3a", 0, 0, 0], ["Sr", "6c", 0, 0, 0.1442], ["Pd", "3b", 0, 0, 0.5], ["Pd", "18h", 0.1654, 0.8346, 0.3962], ["B", "6c", 0, 0, 0.3314]], "relaxed_in": "r²SCAN", "starting_structure": "a calculated one, made by putting other elements into a structure from the Materials Project or the Crystallography Open Database and relaxing it with the learned potential PET-OMat"}, "ground_state": {"method": "r²SCAN", "program": "dft", "energy_above_hull_meV_per_atom": 3, "magnetic_order": "none"}, "notes_on_the_results": {"notes": ["The free electrons' plasma energy is 2.76 eV (2.2 across c and 3.6 along c). The plasmon is given for light polarised along c, where the crystal conducts best. That polarisation's ε₁ first rises through zero at 0.93 eV, but with an ε₂ of 26 that is too damped to count as a plasmon. The lowest zero that is sharp, or has little loss, is the plasmon at 21.25 eV.", "For light polarised along c, the ε₂ of the transitions between bands is already over 1 at 0.3 eV, the lowest energy that is looked at, so no onset is given. A clear window, in which it stays under 1 just above the plasmon, is looked for only where the plasmon lies under 5 eV.", "At 633 nm, by axis, ε is 3.6 + 18i across c and −6.1 + 11i along c. Depending on the polarisation, it reflects 49% across c and 58% along c, a contrast of 10 points by the unrounded values.", "The absorption of a small sphere of it in water has no strong, clear peak between 0.5 and 5 eV, but rises to 78 μm² per μm³ by 5 eV. The sphere's plasmon needs ε₁ near −3.5 and a small ε₂.", "From 5.93 eV to 7.23 eV, ε₁ is negative for one polarisation and positive for another, and that is the widest of several such stretches. But to count as hyperbolic it has to be larger in size than ε₂ in both, and no such range is 0.05 eV wide. Within that stretch it comes nearest at 6.76 eV, where ε is −0.43 + 3.1i across c and 0.49 + 3.5i along c."]}, "run_times": {"this_property": ["r²SCAN single point with independent-particle optics (12 atoms, 320 k-points, 195 bands, k·p interpolation between the k-points): 2.6 min on 4 vCPUs (AMD EPYC)."]}}